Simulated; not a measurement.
{"formula": "CsAu2AsS4", "space_group": "I222", "property": "orbital make-up of the electronic states", "method": {"name": "r²SCAN+rVV10, with Löwdin's projections of the states", "program": "our DFT code", "known_error": "In our tests on 61 crystals, our DFT code and VASP agreed within 0.05 eV on a centre and 1 point on a share nine times in ten, but another choice of orbitals often changes a share by 10 to 60% of itself, and typically moves a centre by 0.1 eV, or by 0.3 for an early metal's d and 0.7 for a metal's p."}, "notes": ["Our DFT code projects the states on free atoms' orbitals, made orthogonal by Löwdin's method, and our own script averages over energy, so counts and shares are approximate.", "A shell's centre is the mean energy of the middle 80% of its filled states, over all its element's atoms, and its marks are the means around their 10% and 90% points. Its count includes its share of the bonds, so a formally empty shell has one too.", "Energies are from the valence-band top, and states are counted down to −12 eV, or −17 for Cs 5p, As 4s, As 4p and S 3p. A shell may have gaps between its marks, so its centre is a mean and needn't be a level. Weight in a distant band can pull a mark far out, and the centre too.", "The shares of the highest filled and the lowest empty state are means over any states that are degenerate with them. Those within 0.3 eV can differ, since a flatter band nearby can outweigh that state.", "The rest of the states lies in shells that aren't named, such as most elements' outer s, or in no orbital, as between the atoms. Most metals' empty p shells aren't projected on, so their neighbours' counts and shares take in part of that weight.", "The empty d shell of Cs isn't projected on, so the other atoms' shares take in part of that weight.", "These states are calculated without spin–orbit coupling, which would split Au 5d and Cs 5p.", "The remaining notes are on the crystal's structure and ground state.", "The gap in r²SCAN+rVV10 is typically 20 to 30% too narrow, by our tests."], "structure": {"cell": {"a": 6.18, "b": 8.133, "c": 8.877}, "sites": [["Cs", "2a", 0, 0, 0], ["Au", "4j", 0, 0.5, 0.1672], ["As", "2c", 0, 0, 0.5], ["S", "8k", 0.1937, 0.1614, 0.3525]], "relaxed_in": "r²SCAN+rVV10", "starting_structure": "a calculated one from the Alexandria database"}, "values": {"filled_shells": {"Cs 5p": {"electrons_per_atom": 6.0, "centre_eV": -7.66, "lower_mark_eV": -7.7, "upper_mark_eV": -7.2}, "Au 5d": {"electrons_per_atom": 9.6, "centre_eV": -3.02, "lower_mark_eV": -4.8, "upper_mark_eV": -1.4}, "As 4s": {"electrons_per_atom": 1.4, "centre_eV": -13.14, "lower_mark_eV": -15.9, "upper_mark_eV": -8.0}, "As 4p": {"electrons_per_atom": 2.7, "centre_eV": null, "lower_mark_eV": null, "upper_mark_eV": -2.9}, "S 3p": {"electrons_per_atom": 4.6, "centre_eV": -2.94, "lower_mark_eV": -6.2, "upper_mark_eV": -0.8}}, "shares_within_0.3_eV_of_the_valence_band_top_percent": {"S 3p": 38, "Au 5d": 33, "As 4p": 1, "the rest": 28}, "shares_within_0.3_eV_of_the_conduction_band_bottom_percent": {"S 3p": 60, "As 4s": 22, "Au 5d": 4, "As 4p": 1, "the rest": 13}, "shares_of_the_highest_filled_state_percent": {"S 3p": 36, "Au 5d": 32, "the rest": 32}, "shares_of_the_lowest_empty_state_percent": {"S 3p": 61, "As 4s": 19, "Au 5d": 6, "As 4p": 2, "the rest": 13}}, "ground_state": {"method": "r²SCAN+rVV10", "program": "our DFT code", "energy_above_hull_meV_per_atom": 40, "magnetic_order": "none"}, "notes_on_the_results": {"notes": ["Part of As 4p lies far down, among the s bands, which pull its lower mark down to −13.4 eV, and can pull its centre too, which comes out at −7.11 eV, so neither is given as a value.", "The highest energy at which Cs 5p holds most of the states is −7.50 eV, and the next band begins 0.90 eV above that."]}, "run_times": {"this_property": ["Our DFT code, r²SCAN+rVV10 single point with density of states (8 atoms, 5×5×5 k-mesh, 11×11×11 k-mesh for the density of states): 25 s on 16 vCPUs (AMD EPYC)."]}}